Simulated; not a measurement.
{"formula": "WMo2Te2Se4", "space_group": "P3m1", "property": "dielectric response", "method": {"name": "r²SCAN perturbation theory for the field, and r²SCAN+rVV10 finite displacements for the vibrations, at 0 K", "program": "dft", "known_error": "In our tests against measurements, in r²SCAN, electronic permittivities over 5, in transition metals' compounds, were typically 16% too high (12 crystals), and static ones under 20 in those compounds were 13% off (10, mostly measured at room temperature)."}, "notes": ["In our tests on crystals that have gaps under 1.5 eV and no Pb or Bi, the electronic permittivity was up to 40% off.", "The indices and the reflectance, at normal incidence, hold well below the gap and above the vibrations, and the polarisability is by Clausius and Mossotti's relation. A single permittivity is a mean over directions, and the single index and the reflectance follow from the mean electronic permittivity. The principal indices are listed lowest first, and the birefringence is their spread.", "Tensors have x along a and y in the plane of a and b, and a Born tensor is that of the atom at its site's listed position, with a row for each direction of the field. An element's sites are numbered in the structure's order.", "The listed frequencies are harmonic, at Γ and transverse, with each degenerate set given once. Stability away from Γ wasn't calculated.", "The values leave out spin–orbit coupling.", "The remaining notes are on the crystal's structure and ground state.", "Without spin–orbit coupling, a narrow gap in r²SCAN+rVV10 of a compound of Sb, Te, Hg or Tl can be too wide as well as too narrow."], "caution": "Some of these results are doubtful; see the notes after them.", "values": {"static_permittivity": 13.7, "electronic_permittivity": 13.1, "ionic_permittivity": 0.54, "refractive_index": 3.62, "principal_refractive_indices": [2.491, 4.072, 4.072], "birefringence": 1.581, "reflectance_below_the_gap": 0.322, "electronic_polarisability_Å3_per_formula_unit": 39.4, "static_permittivity_tensor": [[17.4, 0, 0], [0, 17.4, 0], [0, 0, 6.26]], "electronic_permittivity_tensor": [[16.6, 0, 0], [0, 16.6, 0], [0, 0, 6.2]], "born_charges_e": [{"site": "W", "mean": -0.86, "tensor": [[-0.99, 0, 0], [0, -0.99, 0], [0, 0, -0.6]]}, {"site": "Mo1", "mean": -1.26, "tensor": [[-1.52, 0, 0], [0, -1.52, 0], [0, 0, -0.73]]}, {"site": "Mo2", "mean": -2.42, "tensor": [[-3.25, 0, 0], [0, -3.25, 0], [0, 0, -0.77]]}, {"site": "Te1", "mean": 1.2, "tensor": [[1.62, 0, 0], [0, 1.62, 0], [0, 0, 0.34]]}, {"site": "Te2", "mean": 1.21, "tensor": [[1.62, 0, 0], [0, 1.62, 0], [0, 0, 0.38]]}, {"site": "Se1", "mean": 0.42, "tensor": [[0.5, 0, 0], [0, 0.5, 0], [0, 0, 0.27]]}, {"site": "Se2", "mean": 0.63, "tensor": [[0.76, 0, 0], [0, 0.76, 0], [0, 0, 0.35]]}, {"site": "Se3", "mean": 0.65, "tensor": [[0.76, 0, 0], [0, 0.76, 0], [0, 0, 0.43]]}, {"site": "Se4", "mean": 0.44, "tensor": [[0.5, 0, 0], [0, 0.5, 0], [0, 0, 0.32]]}], "infrared_active_frequencies_cm-1": [6, 20, 30, 34, 120, 165, 171, 177, 241, 242, 243, 250, 279, 296, 301, 347], "permittivity_that_each_adds": [0.0, 0.0, 0.0, 0.0, 0.0, 0.0, 0.0, 0.0, 0.02, 0.43, 0.0, 0.0, 0.08, 0.01, 0.0, 0.01], "other_optical_frequencies_cm-1": [], "highest_polar_longitudinal_frequency_cm-1": 347}, "structure": {"cell": {"a": 3.375, "c": 20.874}, "sites": [["W", "1a", 0, 0, 0], ["Mo", "1a", 0, 0, 0.3411], ["Mo", "1b", "1/3", "2/3", 0.67], ["Te", "1a", 0, 0, 0.5809], ["Te", "1a", 0, 0, 0.759], ["Se", "1b", "1/3", "2/3", 0.0785], ["Se", "1b", "1/3", "2/3", 0.2628], ["Se", "1b", "1/3", "2/3", 0.4194], ["Se", "1b", "1/3", "2/3", 0.9214]], "relaxed_in": "r²SCAN+rVV10", "starting_structure": "a calculated one from the Alexandria database"}, "ground_state": {"method": "r²SCAN+rVV10", "program": "dft", "energy_above_hull_meV_per_atom": 39, "magnetic_order": "none"}, "notes_on_the_results": {"notes": ["The least direct gap is only 0.69 eV in r²SCAN+rVV10, whose gaps are usually too narrow, so the electronic permittivity and the figures that grow with it may be too large. In our tests r²SCAN's ε∞ was 7% above measurement in GaAs, but 29% in Cu₂O, whose band edge has d states.", "Of the 0.54 that the ions add to the mean permittivity, 0.43 comes from the vibration at 242 cm⁻¹ (kinetic energy 72% Mo and 27% Te) and 0.08 from that at 279 cm⁻¹ (62% Mo and 38% Se). The polar vibrations' mean frequency, weighted by what each adds and taken over inverse squares, is 248 cm⁻¹. That leaves out those under 242 cm⁻¹, which together add only 0.02.", "The lowest optical vibration's kinetic energy is 54% Se, 26% W and 19% Mo, and the highest one's 62% Mo and 38% Se.", "The lowest frequency is too near zero to tell whether the crystal would distort, since for such a vibration a real one under 20 cm⁻¹ can't be told from an imaginary one.", "In this method a strain lowers the structure's energy, so it is mechanically unstable, and these values are for it undistorted."]}, "run_times": {"this_property": ["r²SCAN+rVV10 finite-difference Γ-point phonons with their ground state (9 atoms, 242 k-points): 3.9 min on 16 vCPUs (Intel Xeon).", "r²SCAN DFPT permittivity and Born charges with their ground state (9 atoms, 242 k-points, further k-points of its own for the field's response): 35 s on 16 vCPUs (AMD EPYC).", "Together these used 72 vCPU-minutes."]}}